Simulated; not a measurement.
{"formula": "GaMo3S6", "space_group": "Imm2", "property": "orbital make-up of the electronic states", "method": {"name": "r²SCAN, with Löwdin's projections of the states", "program": "our DFT code", "known_error": "In our tests on 61 crystals, our DFT code and VASP agreed within 0.05 eV on a centre and 1 point on a share nine times in ten, but another choice of orbitals often changes a share by 10 to 60% of itself, and typically moves a centre by 0.1 eV, or by 0.3 for an early metal's d and 0.7 for a metal's p."}, "notes": ["Our DFT code projects the states on free atoms' orbitals, made orthogonal by Löwdin's method, and our own script averages over energy, so counts and shares are approximate.", "A shell's centre is the mean energy of the middle 80% of its filled states, over all its element's atoms, and its marks are the means around their 10% and 90% points. Its count includes its share of the bonds, so a formally empty shell has one too.", "Energies are from the valence-band top, and states are counted down to −17 eV. A shell may have gaps between its marks, so its centre is a mean and needn't be a level. Weight in a distant band can pull a mark far out, and the centre too.", "The shares of the highest filled and the lowest empty state are means over any states that are degenerate with them. Those within 0.3 eV can differ, since a flatter band nearby can outweigh that state.", "The rest of the states lies in shells that aren't named, such as most elements' outer s, or in no orbital, as between the atoms. Most metals' empty p shells aren't projected on, so their neighbours' counts and shares take in part of that weight."], "structure": {"cell": {"a": 6.981, "b": 20.948, "c": 9.874}, "sites": [["Ga", "2a", 0, 0, 0], ["Ga", "2b", 0, 0.5, 0.253], ["Ga", "4d", 0, 0.1669, 0.2528], ["Mo", "4c", 0.2995, 0, 0.3609], ["Mo", "4d", 0, 0.1009, 0.6466], ["Mo", "4d", 0, 0.2342, 0.6513], ["Mo", "4d", 0, 0.4296, 0.6549], ["Mo", "8e", 0.2057, 0.1695, 0.8516], ["S", "4c", 0.2297, 0, 0.6194], ["S", "4c", 0.2507, 0, 0.1318], ["S", "4d", 0, 0.0768, 0.3878], ["S", "4d", 0, 0.0856, 0.8755], ["S", "4d", 0, 0.2568, 0.8835], ["S", "4d", 0, 0.2558, 0.3871], ["S", "4d", 0, 0.4095, 0.3883], ["S", "4d", 0, 0.4112, 0.8901], ["S", "8e", 0.2307, 0.3331, 0.6177], ["S", "8e", 0.2339, 0.332, 0.118]], "relaxed_in": "r²SCAN", "starting_structure": "a calculated one from the Materials Project"}, "values": {"filled_shells": {"Ga 4s": {"electrons_per_atom": 1.0, "centre_eV": -8.77, "lower_mark_eV": -14.8, "upper_mark_eV": -3.8}, "Ga 4p": {"electrons_per_atom": 1.7, "centre_eV": null, "lower_mark_eV": null, "upper_mark_eV": -2.0}, "Mo 4d": {"electrons_per_atom": 5.1, "centre_eV": -2.8, "lower_mark_eV": -7.7, "upper_mark_eV": -0.2}, "S 3p": {"electrons_per_atom": 4.4, "centre_eV": -3.92, "lower_mark_eV": -6.3, "upper_mark_eV": -1.8}}, "shares_within_0.3_eV_of_the_valence_band_top_percent": {"Mo 4d": 79, "S 3p": 14, "Ga 4p": 1, "the rest": 5}, "shares_within_0.3_eV_of_the_conduction_band_bottom_percent": {"Mo 4d": 60, "S 3p": 14, "Ga 4p": 8, "Ga 4s": 3, "the rest": 14}, "shares_of_the_highest_filled_state_percent": {"Mo 4d": 78, "S 3p": 18, "the rest": 4}, "shares_of_the_lowest_empty_state_percent": {"Mo 4d": 67, "Ga 4p": 8, "S 3p": 8, "Ga 4s": 1, "the rest": 17}}, "ground_state": {"method": "r²SCAN", "program": "our DFT code", "energy_above_hull_meV_per_atom": 29, "magnetic_order": "none"}, "notes_on_the_results": {"notes": ["Part of Ga 4p lies far down, among the s bands, which pull its lower mark down to −14.3 eV, and can pull its centre too, which comes out at −7.43 eV, so neither is given as a value.", "The remaining notes are on the crystal's structure and ground state.", "At its size, the gap in r²SCAN is typically 20 to 40% too narrow, by our tests, and can be under half the real one."]}, "run_times": {"this_property": ["Our DFT code, r²SCAN single point with density of states (40 atoms, 4×4×4 k-mesh, 9×9×9 k-mesh for the density of states): 11 min on 16 vCPUs (Intel Xeon)."]}}